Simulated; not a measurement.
{"material": "amorphous P₀.₆Ti₀.₄O₂.₃ on GaN", "family": "amorphous insulators on GaN and silicon carbide", "design": {"channel": "GaN", "host": "P", "guest": "Ti", "share": 0.4, "nitrogen": 0}, "what": "band alignment of amorphous P₀.₆Ti₀.₄O₂.₃ on GaN(0001)", "method": "The line-up is the mean of 10 stacks in r²SCAN, and the insulator's edges are the median of 6 vibrating cells in dielectric-dependent PBE0. All were quenched with the learned potential PET-MAD. The channel's edges are HSE06's, with spin–orbit coupling. The code is our DFT code, but for the channel's lattice and spin–orbit shift and the permittivity, which are VASP's. The interfaces are abrupt, with no interlayer. A stack has a gap if r²SCAN gives it over 0.3 eV at its one k-point. The others are averaged in, and the barriers are unsound if they are the majority. The optical permittivity is from r²SCAN in VASP.", "check_against_measurements": {"summary": "Barriers for holes were compared with 18 photoemission values from three groups, mostly of simple oxides on GaN. A change of insulator within one group's values was 0.63 eV off, against 1.03 eV for predicting no change, but among the metal oxides alone it was hardly better than predicting no change. Barriers for electrons failed the same check (1.6 eV off, no better than no change), and oxynitrides, the interface's own dipole and the other properties are unchecked.", "properties": {"barrier for holes": {"bar": "missed, with an error in a change of 0.63 eV, where 0.5 was allowed and predicting no change gives 1.03", "least_change_taken_as_resolved": "0.65 eV"}}, "failed": {"barrier for electrons": "an error in a change of 1.63 eV, against a bar of 0.50 and 1.60 for predicting no change"}}, "known_limit": "Against 12 measured cases on GaN and SiC, ten of this method's conduction edges were within about 0.8 eV, as often high as low. MgO's was about 3 eV too low, and that of an oxide of Al and Ti 1.5 eV too high. So a change in the barrier for electrons between insulators was no better than predicting none.", "caveats": ["By our own rule, a cell is partly crystallised if its cations' strongest Bragg peak is over half a perfect crystal's. Glassy ones have 0.15 to 0.4 of it, and some lie between.", "The hybrid's gaps of these glasses can miss those of real films by about 2 eV either way. Silica's is 9.9 eV against a measured 8.9 (Afanas'ev and Stesmans, 2000), and MgO's barriers on GaN are 2.3 eV for holes and 0.1 for electrons, against a measured 1.2 and 2.8 (Supardan and colleagues, 2019)."], "percent_of_stacks_with_a_gap": 100.0, "channel_gap_ev": 3.154, "values": {"electron_barrier_ev": 1.825, "hole_barrier_ev": 1.327, "insulator_gap_ev": 6.306, "density_g_cm3": 2.35, "optical_permittivity": 2.706}, "standard_errors_of_sampling": {"electron_barrier_ev": 0.137, "hole_barrier_ev": 0.13, "insulator_gap_ev": 0.159, "density_g_cm3": 0.054, "optical_permittivity": 0.061}, "partly_crystallised_but_counted_with_the_rest": {"stacks": "0 of 10", "cells_of_the_glass": "0 of 6"}, "definitions": "The barrier for holes is the channel's valence edge less the insulator's, and that for electrons is the insulator's conduction edge less the channel's. By our own rule, the glass's valence edge passes over one filled level for every 20 anions, which in oxides usually puts it 0.2 to 0.7 eV under the highest, and with nitrogen can put it further. Its conduction edge passes over up to as many empty levels that are spread over fewer than ten atoms.", "run_times": ["r²SCAN and HSE06 on the channel's crystal in our DFT code (4 atoms): 11 s on 16 vCPUs (Intel Xeon).", "melt, quench and vibrations of the glass with PET-MAD, 6 runs (109 atoms): 1,399 to 1,584 s each on 4 vCPUs (AMD EPYC, Intel Xeon).", "r²SCAN relaxation of the glass in our DFT code, 6 runs (109 atoms): 301 to 1,093 s each on 16 vCPUs (AMD EPYC, Intel Xeon).", "levels of the glass in our DFT code, once with HSE06 and twice with dielectric-dependent PBE0, 6 runs (109 atoms): 375 to 1,435 s each on 16 vCPUs (AMD EPYC, Intel Xeon).", "melt and quench of the insulator on the channel with PET-MAD, 10 runs (286 atoms): 1,087 to 2,784 s each on 16 vCPUs (AMD EPYC, Intel Xeon).", "r²SCAN relaxation of the stack in our DFT code, 10 runs (376 atoms): 444 to 765 s each on 16 vCPUs (AMD EPYC, Intel Xeon)."]}